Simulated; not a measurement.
{"formula": "K3Am(PO4)2", "space_group": "P2_1/m", "property": "magnetic ground state among collinear orders", "method": {"name": "r²SCAN", "program": "dft", "known_error": "On compounds of Ce, Yb and the actinides in our tests, it told rightly whether a magnet has a net moment or is an antiferromagnet in 29 of 41, and gave moments to 30 of 43 that have no magnetic order."}, "notes": ["The moments are spins alone, and a site's is that within a sphere whose radius is about 0.4 of its atom's shortest bond.", "The values with spin–orbit coupling rest on a further run, with no atom moved and the spins started along c. All the others leave it out.", "Rough estimates, from structures that learned potentials relaxed, put some other structures of this formula higher, and DFT didn't calculate them.", "Nearly all the compounds of Am from which the hull is built are copies of like elements' compounds, so a missing competing phase is likelier than usual.", "A partly filled 5f shell has several states in r²SCAN, and a calculation can end in one that is up to 0.1 eV per atom above the lowest, with another gap and another ranking of the magnetic orders. In our tests against measurement, r²SCAN bound trivalent americium too weakly, by about 0.8 eV for each Am atom, and tetravalent by 0.4. So it can make americium divalent where it really isn't.", "The moments on americium are the spins alone, without the orbital moment. In trivalent americium, the usual kind, the orbital moment cancels the spin, so americium may really have no moment.", "r²SCAN puts the filled 5f levels of americium too high and the empty ones too low, so the real gap may be much wider than r²SCAN's, as it was by 1.5 to 2 eV in our tests of three dioxides.", "With spin–orbit coupling a gap in r²SCAN is usually too narrow, so it needn't be nearer the real one than the gap without."], "caution": "Some of these results are doubtful; see the notes after them.", "values": {"magnetic_order": "ferromagnetic", "net_moment_μB_per_formula_unit": 6.0, "magnetisation_T": 0.35, "site_moments_μB": {"Am": 5.44}, "with_spin_orbit": {"sizes_of_spin_moments_μB": {"Am": 5.27}, "net_spin_moment_μB_per_formula_unit": 5.83}, "without_it_on_the_same_k_points": {"sizes_of_spin_moments_μB": {"Am": 5.44}, "net_spin_moment_μB_per_formula_unit": 6.0}}, "structure": {"cell": {"a": 7.438, "b": 5.609, "c": 9.588, "beta": 91}, "sites": [["K", "2e", 0.0084, 0.25, 0.1906], ["K", "2e", 0.3009, 0.25, 0.9171], ["K", "2e", 0.8629, 0.25, 0.593], ["Am", "2e", 0.5092, 0.25, 0.291], ["P", "2e", 0.3049, 0.25, 0.5738], ["P", "2e", 0.7372, 0.25, 0.9128], ["O", "2e", 0.2157, 0.25, 0.427], ["O", "2e", 0.51, 0.25, 0.5556], ["O", "2e", 0.6807, 0.25, 0.0673], ["O", "2e", 0.9409, 0.25, 0.8987], ["O", "4f", 0.2471, 0.0252, 0.6554], ["O", "4f", 0.343, 0.5254, 0.1594]], "relaxed_in": "r²SCAN", "starting_structure": "a guess, made by putting other elements into another crystal's structure, with its cell estimated from like compounds, by learned potentials and a fit to DFT's volumes"}, "ground_state": {"method": "r²SCAN", "program": "dft", "energy_above_hull_meV_per_atom": 0}, "notes_on_the_results": {"notes": ["By their coarse meshes of k-points, the list's energies can be several meV off.", "This is the lowest state found from ten collinear starts. The list's distances and energies, per Am, are from rougher runs with fewer k-points, on the structure relaxed from parallel spins. With the full k-points, and relaxed only where that promised a gain, the best other state lies 1.6 meV per Am higher. The list leaves out further states, from +0.8 up."]}}